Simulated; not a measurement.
{"formula": "Pr2Co2I", "space_group": "P6_3/mmc", "property": "surface energy and work function", "of": {"face": "(1 0 -1 0)", "termination": "half a plane of Pr, with Co2I at 1.17 Å beneath it as cut"}, "method": {"name": "r²SCAN+rVV10 on a slab", "program": "our DFT code", "known_error": "In our r²SCAN tests on four faces of Fe and Ni, work functions were 0.25 to 1.0 eV too low, and Fe's mean surface energy matched measurement; other magnets' are untested."}, "notes": ["The slab was started in the crystal's magnetic order, and no other was tried at the face.", "The surface stress is rough: in our test on one face of a metal, it went from 0.8 to 1.9 N/m with the mesh and the thickness.", "The moments are sizes, for each element's outermost atoms, however deep those lie. Each is within a sphere whose radius is about 0.4 of its atom's shortest bond, so a change in that bond at the face changes the value by that alone.", "The cut leaves half of one plane on each side, and a face that ends in a whole plane can have very different values.", "The cut breaks 16.7 Pr–Co (2.98 to 3.04 Å), 5.6 Pr–I (3.44 Å), 2.8 Co–Co (2.34 Å) and 2.8 Pr–Pr (3.79 Å) bonds per nm², for the two new faces together.", "The slab is bare and stoichiometric. A learned potential (PET-OMat) chose its cut and starting positions, from which r²SCAN+rVV10 relaxed it. A reconstruction may have been missed, and no other thickness was tried.", "The values leave out spin–orbit coupling.", "The remaining notes are on the crystal's structure and ground state.", "Pr is calculated as trivalent, with its 4f electrons held in the core, so their moment and levels are left out. Its PAW file is pslibrary's, regenerated with an added f projector that was set by agreement with VASP.", "The ground state's values with spin–orbit coupling are our DFT code's without it, plus the changes that VASP finds in r²SCAN, since our DFT code can't add it with our PAW files that hold 4f electrons in the core.", "r²SCAN+rVV10 can give a metal moments that are too large, or that the real one lacks, and can choose the wrong order."], "caution": "The crystal's structure or ground state is in some doubt; see the notes after the results.", "structure": {"cell": {"a": 4.057, "c": 17.661}, "sites": [["Pr", "4e", 0, 0, 0.1072], ["Co", "4f", "1/3", "2/3", 0.5025], ["I", "2c", "1/3", "2/3", 0.25]], "relaxed_in": "r²SCAN+rVV10", "starting_structure": "a calculated one from the Materials Project", "slab": {"atoms": 30, "thickness_A": 10.5, "surface_cell": {"a": 4.06, "b": 17.66, "gamma": 90.0}}}, "values": {"surface_energy_J_per_m2": 1.28, "work_function_eV": 2.65, "tensile_surface_stress_averaged_over_directions_N_per_m": 0.5, "outer_atoms_move_out_from_slab_middle_A": {"Pr": -0.08}, "moment_within_spheres_of_topmost_atoms_μB": {"Co": 1.42}, "their_moment_within_spheres_in_the_crystal_μB": {"Co": 1.71}}, "ground_state": {"method": "r²SCAN+rVV10", "program": "our DFT code", "energy_above_hull_meV_per_atom": 0, "magnetic_order_without_4f_moments": "ferromagnetic", "kind_of_order_is_decided_in_this_method": false}, "notes_on_the_results": {"notes": ["Another cut of this face gives 1.19 J/m².", "The remaining notes are on the crystal's structure and ground state.", "The magnetic order is undecided, since the lowest states are too close to rank with confidence."]}, "run_times": {"this_property": ["The learned potential PET-OMat, first guess at the structure, which DFT may not use (10 atoms): 11 s on 4 vCPUs (Intel Xeon).", "The learned potential PET-OMat, screening and relaxations of candidate slabs, 3 runs (at most 96 atoms): from 36 s (1 face) to 2.9 min (14 faces) on 16 vCPUs, summing to 4.2 min.", "Our DFT code, r²SCAN+rVV10 relaxation in a fixed cell, 4 runs (spin-polarised, cell with vacuum, 6 steps): from 1.7 min (30 atoms, 27 k-points) to 3.7 min (40 atoms, 18 k-points) on 16 vCPUs (AMD EPYC), summing to 9.2 min.", "Our DFT code, r²SCAN+rVV10 single point, 7 runs (spin-polarised): from 90 s (10 atoms, 1,064 k-points) to 6.1 min (40 atoms, 42 k-points, cell with vacuum) on 16 vCPUs (AMD EPYC), summing to 19 min.", "Together these used 8.6 vCPU-hours.", "These runs were for 4 cuts of its faces together."]}}